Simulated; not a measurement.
{"formula": "KBr4", "space_group": "P-1", "property": "refractive index and optical absorption", "method": {"name": "r²SCAN+rVV10 by independent particles, moved to HSE06's gap, without excitons, local fields, phonons or spin–orbit coupling", "program": "dft", "known_error": "In our tests on 54 crystals with direct gaps over 1.2 eV, it missed the refractive index measured below the gap by 3% on average, while Abbe numbers were about a quarter too high, and absorption near the edge was often only half the measured."}, "notes": ["Local fields, which are strong in a molecule or a molecular ion, would lower the index most along its bonds, and can halve the birefringence.", "The onsets share the error of HSE06's gap. In our tests on 150 semiconductors to which it gave 1 to 4 eV, HSE06 missed the measured gap by 0.3 eV on average, and was up to about 1 eV too narrow in ionic ones.", "Coordinates of k are in the reciprocal axes of the conventional cell.", "The remaining notes are on the crystal's structure and ground state.", "The gap of a halide in r²SCAN+rVV10 is typically 25 to 35% too narrow, by our tests."], "caution": "Some of these results are doubtful; see the notes after them.", "values": {"refractive_index_at_long_wavelengths": 2.35, "electronic_permittivity": 5.54, "refractive_index_at_589_nm": 2.78, "refractive_index_at_589_nm_by_polarisation": {"at 37° from a": 1.71, "at 29° from b": 2.79, "at 14° from c": 3.53}, "birefringence_at_long_wavelengths": 1.209, "birefringence_at_589_nm": 1.826, "abbe_number": null, "onset_of_direct_absorption_at_1_per_μm_eV": 2.73, "onset_above_band_gap_eV": 0.05, "onset_of_direct_absorption_at_10_per_μm_eV": 2.79, "direct_absorption_at_589_nm_per_μm": 0, "efficiency_of_an_ideal_solar_cell_0.5_μm_thick_by_direct_absorption_percent": 8.0}, "structure": {"cell": {"a": 4.513, "b": 8.227, "c": 9.843, "alpha": 102.45, "beta": 93.04, "gamma": 109.32}, "sites": [["K", "2i", 0.176, 0.6819, 0.7637], ["Br", "1a", 0, 0, 0], ["Br", "1h", 0.5, 0.5, 0.5], ["Br", "2i", 0.1535, 0.0264, 0.2608], ["Br", "2i", 0.3475, 0.7307, 0.4], ["Br", "2i", 0.4563, 0.5734, 0.1152]], "relaxed_in": "r²SCAN+rVV10", "starting_structure": "a calculated one from the Alexandria database"}, "ground_state": {"method": "r²SCAN+rVV10", "program": "dft", "energy_above_hull_meV_per_atom": 32, "magnetic_order": "none"}, "notes_on_the_results": {"notes": ["Every transition is moved up by 0.62 eV, which makes the least direct gap 2.73 eV, as in HSE06. The band gap in HSE06 is 2.69 eV, and without phonons nothing is absorbed between the two.", "The transition across r²SCAN+rVV10's least direct gap, at a point near k = (−0.46, 0.09, 0.58), is weak: its Kane energy 2|p|²/m is 0.19 eV, as a mean over polarisations. The first transition at that point whose mean Kane energy is 1 eV or more lies 0.24 eV higher. But absorption is strong just above that gap, so the transition across the least direct gap doesn't describe the edge.", "Some polarisation reaches 1 per μm at 2.73 eV, and at 2.88 eV all of them do, a spread of 0.15 eV. The first polarisation lies at 4° from c and the last at 43° from a, 88° apart.", "Up to 10 eV, the mean ε₂, smoothed by 0.1 eV, has peaks of 22 at 3.2 eV and 0.81 at 5.4 eV.", "The mean index rises by 0.6172 from 656 to 486 nm, for an Abbe number of 2.9, which doesn't count, since the crystal absorbs at or near those wavelengths.", "Sunlight (AM1.5G) offers 4.1 mA/cm² above the band gap of 2.69 eV, of which a film 500 nm thick on a mirror, with no reflection at its front, absorbs 3.7. With only the radiative loss of a perfect absorber with that gap, a film's efficiency would be 8.0%.", "Spin–orbit coupling, which is left out, narrows the band gap by 0.07 eV, and may move the onsets by as much."]}, "run_times": {"this_property": ["HSE06 single point with band energies (10 atoms, 30 k-points, bands at 14 k-points): 16 s on 16 vCPUs (Intel Xeon).", "r²SCAN+rVV10 single point with independent-particle optics (10 atoms, 60 k-points, 30-point k-mesh for the optics, 95 bands, k·p interpolation between the k-points): 53 s on 4 vCPUs (AMD EPYC).", "r²SCAN+rVV10 single point with independent-particle optics (10 atoms, 60 k-points, 1 k-point for the optics, 21 empty bands): 7 s on 16 vCPUs (AMD EPYC).", "Together these used 9.7 vCPU-minutes."]}}